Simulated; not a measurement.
{"formula": "Sc3Ni4Zn", "space_group": "R-3m", "property": "Bader charges", "method": {"name": "r²SCAN, with Bader's analysis of the density", "program": "our DFT code", "known_error": "In our tests on over 100 crystals, our DFT code's and VASP's mean charges of an element differed by 0.01 e in the median, and by about 0.3 e at most, in perchlorates, where our DFT code's match a calculation with all the electrons."}, "notes": ["Sites are numbered by element in the order of the structure's list, and are given only where an element's atoms differ by 0.05 e or more.", "A Bader charge is not an oxidation state: in a salt it's usually smaller, and in an alloy it also counts how the atoms share the space.", "Our own script averages the atoms' charges, and gives any maximum of the density on a bond between two like atoms of a non-metal or metalloid to those atoms.", "Electrons between the atoms, as in an electride, count as an atom's unless the density has a maximum there."], "structure": {"cell": {"a": 4.345, "c": 21.277}, "sites": [["Sc", "3a", 0, 0, 0], ["Sc", "6c", 0, 0, 0.2437], ["Ni", "6c", 0, 0, 0.1235], ["Ni", "6c", 0, 0, 0.3763], ["Zn", "3b", 0, 0, 0.5]], "relaxed_in": "r²SCAN", "starting_structure": "a calculated one from the Alexandria database"}, "values": {"mean_charges_e": {"Sc": 1.49, "Ni": -1.1, "Zn": -0.07}, "charges_of_unlike_sites_e": {"Ni1": -0.99, "Ni2": -1.21}, "mean_basin_volumes_Å3": {"Sc": 10.3, "Ni": 17.7, "Zn": 14.3}}, "ground_state": {"method": "r²SCAN", "program": "our DFT code", "energy_above_hull_meV_per_atom": 82, "magnetic_order": "none"}, "run_times": {"this_property": ["Our DFT code, r²SCAN single point with Bader charges (8 atoms, 864 k-points): 45 s on 4 vCPUs (Intel Xeon)."]}}